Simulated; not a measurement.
{"formula": "SrAg2Ga2", "space_group": "P4/nmm", "property": "plasma frequency and Fermi velocity", "method": {"name": "r²SCAN", "program": "The DFT code and BoltzTraP2 26.3.1", "known_error": "In our tests on 28 metals, its plasma frequencies missed the measured ones by 13% in the median and were mostly too high, most of all in the magnets Fe and FeSn, at 1.7 and 2.6 times the measured."}, "notes": ["BoltzTraP2 interpolated the bands from 594 irreducible k-points. The sums over the Fermi surface are at 300 K, without spin–orbit coupling. The plasma frequency is Drude's, unscreened. All electrons are taken to have one mean free path λ, which isn't calculated. Correlations that make electrons heavier are left out."], "caution": "The crystal's structure or ground state is in some doubt; see the notes after the results.", "structure": {"origin_choice": 2, "cell": {"a": 4.49, "c": 10.832}, "sites": [["Sr", "2c", 0.25, 0.25, 0.251], ["Ag", "2a", 0.75, 0.25, 0], ["Ag", "2c", 0.25, 0.25, 0.6322], ["Ga", "2b", 0.75, 0.25, 0.5], ["Ga", "2c", 0.25, 0.25, 0.8738]], "relaxed_in": "r²SCAN", "starting_structure": "a calculated one from the Alexandria database"}, "values": {"plasma_frequency_eV": 5.35, "rms_fermi_velocity_1e5_m_per_s": 7.3, "resistivity_times_mean_free_path_1e-16_ohm_m2": 13.1, "lowest_plasma_frequency_eV": 3.66, "highest_plasma_frequency_eV": 6.02, "resistivity_times_mean_free_path_along_best_axis_1e-16_ohm_m2": 10.2, "resistivity_times_mean_free_path_along_worst_axis_1e-16_ohm_m2": 29.9}, "ground_state": {"method": "r²SCAN", "program": "dft", "energy_above_hull_meV_per_atom": 52, "magnetic_order": "none"}, "notes_on_the_results": {"notes": ["The plasma frequency is 6.02 eV in the ab plane and 3.66 along c, with a root mean square of 5.35. On their own k-mesh, these sums have 0.45 states per eV and atom at the Fermi level.", "The resistivity times λ is 10.2 × 10⁻¹⁶ Ω m² in the ab plane and 29.9 along c, with a harmonic mean of 13.1.", "The remaining notes are on the crystal's structure and ground state.", "Another structure of this formula, one from OQMD in space group I4/mmm, lies 29 meV per atom below the crystal."]}, "run_times": {"this_property": ["r²SCAN single point with band energies (10 atoms, 196 k-points, bands at 50 k-points): 38 s on 4 vCPUs (Intel Xeon).", "r²SCAN single point with band energies, 6 runs (10 atoms, 196 k-points): from 10 s (bands at 320 k-points) to 29 s (bands at 594 k-points) on 16 vCPUs, summing to 1.9 min.", "BoltzTraP2, band interpolation and Boltzmann transport, 4 runs (10 atoms, 8 bands): from 5 s (50 irreducible k-points) to 11 s (594 irreducible k-points) on 4 vCPUs (Intel Xeon), summing to 30 s.", "Together these used 35 vCPU-minutes."]}}